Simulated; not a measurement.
{"material": "amorphous Ta₇₅Al₁₄Zr₁₁ oxide", "family": "amorphous high-κ oxides", "design": {"base": "Ta", "second": "Al", "second_percent": 14, "third": "Zr", "third_percent": 11, "fourth": null, "fourth_percent": 0, "nitrogen": 0}, "nominal_atomic_percent": {"Al": 4.24, "O": 69.74, "Ta": 22.69, "Zr": 3.33}, "method": "One cell of this glass, which learned potentials quenched from the melt and DFT then relaxed. One cell's values scatter about the glass's. Springs kept the hot anions from pairing. So fast a quench leaves more disorder than a real glass has, and the composition may really crystallise or unmix. VASP then calculated the cells in r²SCAN+rVV10 at one k-point, without spin. A cell counts as relaxed if no force is over 0.15 eV/Å. A learned potential proposes how the ions follow a strain or a field, and directions in which it slides are pinned. That can leave one cell's modulus a fifth too high. The moduli are Voigt's averages, an upper bound. Neighbours are counted within 1.32 times the cation's usual distance to its three nearest anions, and their means are over the cations. The mean bond length averages each kind of bond's median. The formation energy is from the elements' crystals and molecules, whose runs had their own cutoff and k-meshes, with no correction. The electrons' responses are plain r²SCAN's. The spectrum is of independent electrons on a finer mesh, with the empty bands raised by HSE06's shift. Tauc's line is fitted where α is 30,000 to 200,000 per cm, and no gap is given where it ends well below the cells' lowest transitions. The index is at 633 nm, from ε∞ in a finite field, with that spectrum's dispersion.", "check_against_measurements": {"summary": "Against measurements on dense films and bulk glasses of oxides and oxynitrides, this method's mean error, and its root-mean-square error in a change, were: density 1% low and 5% (45 cases); Young's modulus 18% low and 21% (29 cases); index 1% high and 3% (34 cases); dielectric constant κ 3% low and 37% (76 cases); Tauc gap 13% low and 23% (31 cases, and 1 with no value). Over amorphous materials of all sorts, they were 1% high and 2% for 50 bond lengths, and 1% high and 13% for 53 coordination numbers. No formation energy or thermal conductivity was compared.", "properties": {"density": {"bar": "met", "least_change_taken_as_resolved": "12%"}, "Young's modulus": {"bar": "missed, with an error in a change of 21% (23% among films), against a bar of 11% and 64% for predicting no change", "least_change_taken_as_resolved": "26%"}, "refractive index": {"bar": "missed, with an error in a change of 4.1% among films, against a bar of 3.5% and 19% for predicting no change", "least_change_taken_as_resolved": "7%"}, "dielectric constant κ": {"bar": "missed, with an error in a change of 37% (45% among films), against a bar of 15% and 90% for predicting no change", "least_change_taken_as_resolved": "57%"}, "Tauc gap": {"bar": "missed, with an error in a change of 23%, against a bar of 9% and 39% for predicting no change", "least_change_taken_as_resolved": "26%"}, "mean bond length": {"bar": "missed, with an error in a change of 2.7% among films, against a bar of 2% and 22% for predicting no change", "least_change_taken_as_resolved": "4%"}, "mean coordination number": {"bar": "missed, with an error in a change of 13% (15% among films), against a bar of 10% and 69% for predicting no change", "least_change_taken_as_resolved": "17%"}}}, "atoms_in_the_cell": {"Al": 4, "O": 67, "Ta": 22, "Zr": 3}, "density_g_per_cm3": 7.281, "youngs_modulus_gpa": 98.592, "mean_coordination": 5.586, "mean_bond_length_angstrom": 1.985, "formation_energy_ev_per_atom": -3.088, "bulk_modulus_gpa": 81.202, "shear_modulus_gpa": 37.989, "failures": [], "structure_from_the_learned_potential": {"cubic_cell_side_angstrom": 10.873, "positions_angstrom": {"Al": [[0.08, 5.245, 8.874], [6.595, 6.677, 3.089], [7.578, 4.873, 6.532], [4.233, 8.995, 3.095]], "O": [[7.487, 6.635, 7.038], [8.656, 2.943, 3.097], [9.793, 10.334, 10.586], [6.505, 3.554, 10.485], [2.829, 3.914, 2.467], [0.162, 9.537, 3.179], [2.629, 1.43, 4.286], [7.785, 7.525, 4.169], [3.113, 5.143, 7.063], [3.738, 7.816, 7.535], [3.549, 8.682, 5.006], [4.73, 10.632, 3.687], [4.598, 3.18, 8.92], [0.68, 4.475, 0.834], [5.928, 1.284, 7.723], [0.978, 9.734, 5.692], [3.57, 2.574, 6.506], [7.794, 3.796, 7.933], [2.087, 1.765, 8.568], [0.969, 4.08, 5.111], [5.065, 4.76, 1.374], [0.186, 5.738, 7.201], [1.151, 8.226, 10.753], [7.185, 6.876, 1.442], [5.839, 4.791, 6.263], [5.568, 8.327, 9.957], [9.237, 8.762, 7.309], [3.763, 5.389, 4.333], [6.376, 8.679, 7.614], [10.611, 7.404, 4.293], [0.521, 2.508, 2.625], [1.761, 5.775, 9.231], [9.061, 5.094, 5.622], [4.928, 7.291, 2.95], [8.369, 0.317, 6.71], [9.014, 9.486, 4.981], [6.735, 4.972, 3.535], [4.94, 2.921, 4.408], [10.756, 10.603, 8.264], [1.902, 6.505, 2.236], [2.5, 8.949, 2.872], [10.269, 3.685, 9.167], [10.396, 6.465, 10.062], [3.033, 3.581, 10.689], [6.117, 1.908, 2.544], [0.08, 1.662, 6.757], [4.653, 9.573, 1.412], [9.739, 7.572, 1.625], [8.544, 10.216, 2.226], [8.98, 2.255, 0.609], [1.68, 6.888, 5.567], [3.903, 10.739, 7.014], [10.296, 0.769, 4.621], [6.9, 0.061, 10.816], [7.45, 2.812, 5.591], [4.162, 0.254, 9.677], [6.198, 9.267, 5.347], [8.555, 1.771, 9.041], [3.271, 1.429, 1.614], [5.341, 5.879, 9.157], [3.375, 6.108, 0.297], [10.287, 5.09, 3.275], [8.887, 4.716, 0.702], [1.027, 8.153, 8.105], [7.872, 5.651, 9.591], [0.8, 1.728, 10.859], [8.245, 8.046, 9.876]], "Ta": [[8.25, 3.605, 9.92], [1.47, 6.493, 0.311], [10.225, 10.688, 6.269], [4.166, 4.263, 5.788], [7.559, 1.859, 7.315], [4.236, 1.443, 3.248], [5.244, 10.013, 10.657], [8.654, 6.654, 0.355], [7.748, 8.404, 6.053], [2.142, 6.757, 7.482], [6.695, 7.165, 8.877], [1.959, 2.745, 1.07], [6.9, 3.146, 3.745], [3.611, 5.61, 2.417], [8.585, 0.387, 0.668], [4.696, 4.503, 10.373], [3.881, 1.633, 8.121], [1.489, 8.517, 4.348], [4.599, 9.166, 6.476], [10.784, 5.612, 5.214], [10.063, 3.785, 2.059], [9.43, 8.723, 3.187]], "Zr": [[0.161, 1.666, 8.937], [0.875, 2.1, 4.774], [10.388, 8.78, 9.187]]}}, "structure_relaxed_by_dft": {"cubic_cell_side_angstrom": 10.742, "positions_angstrom": {"Al": [[0.133, 5.134, 8.807], [6.565, 6.62, 3.141], [7.498, 4.903, 6.588], [4.183, 8.874, 3.056]], "O": [[7.263, 6.649, 6.938], [8.612, 2.842, 3.118], [9.687, 10.312, 10.356], [6.321, 3.409, 10.281], [3.034, 3.727, 2.486], [0.127, 9.473, 3.102], [2.606, 1.247, 4.049], [7.729, 7.517, 4.177], [3.173, 5.088, 7.046], [3.786, 7.741, 7.399], [3.525, 8.603, 4.875], [4.816, 10.489, 3.543], [4.441, 3.207, 8.564], [0.69, 4.453, 0.838], [5.738, 1.243, 7.532], [1.012, 9.661, 5.627], [3.044, 2.523, 6.278], [7.719, 3.642, 7.823], [1.902, 1.831, 8.536], [1.059, 4.13, 4.997], [5.104, 4.773, 1.271], [0.254, 5.656, 7.146], [1.141, 8.174, 10.664], [7.168, 6.958, 1.531], [5.85, 4.55, 6.169], [5.347, 8.255, 9.786], [9.242, 8.454, 7.243], [3.794, 5.271, 4.338], [6.33, 8.762, 7.573], [10.461, 7.358, 4.239], [0.63, 2.567, 2.682], [1.785, 5.717, 9.178], [8.943, 5.02, 5.634], [4.881, 7.167, 2.957], [8.196, 0.009, 6.763], [8.964, 9.491, 4.87], [6.687, 4.919, 3.524], [4.932, 2.719, 4.467], [10.715, 10.423, 8.111], [1.92, 6.373, 2.321], [2.459, 8.869, 2.753], [10.096, 3.628, 9.146], [10.271, 6.397, 9.929], [2.99, 3.502, 10.54], [6.087, 1.991, 2.4], [10.637, 1.732, 6.819], [4.55, 9.381, 1.361], [9.774, 7.429, 1.567], [8.365, 10.055, 2.074], [8.863, 2.255, 0.625], [1.68, 6.827, 5.49], [3.659, 10.678, 6.813], [10.336, 0.907, 4.604], [6.683, 0.057, 10.582], [7.426, 2.433, 5.475], [3.908, 0.283, 9.454], [6.124, 9.275, 5.269], [8.381, 1.643, 9.038], [3.351, 1.308, 1.42], [5.25, 5.826, 8.994], [3.331, 6.051, 0.347], [10.105, 5.064, 3.263], [8.707, 4.662, 0.745], [1.154, 8.117, 8.044], [7.751, 5.581, 9.465], [0.758, 1.657, 0.122], [8.097, 7.986, 9.787]], "Ta": [[8.108, 3.558, 9.822], [1.419, 6.427, 0.385], [10.144, 10.615, 6.172], [4.113, 4.122, 5.753], [7.435, 1.689, 7.226], [4.247, 1.408, 3.122], [5.008, 9.932, 10.475], [8.548, 6.579, 0.367], [7.715, 8.494, 6.041], [2.17, 6.681, 7.392], [6.568, 7.173, 8.76], [1.997, 2.636, 1.129], [6.853, 3.081, 3.738], [3.662, 5.524, 2.389], [8.376, 0.414, 0.547], [4.605, 4.443, 10.168], [3.635, 1.615, 7.966], [1.466, 8.452, 4.246], [4.542, 9.153, 6.361], [10.649, 5.591, 5.154], [9.966, 3.711, 2.072], [9.274, 8.626, 3.084]], "Zr": [[10.736, 1.548, 8.992], [1.121, 2.143, 4.951], [10.347, 8.651, 9.101]]}}, "run_times": ["melt and quench on the learned potential PET-MAD-S 1.6 (with VASP's single points, to correct its pressure), 6 runs (96 to 103 atoms): 3,680 to 10,828 s each on 4 vCPUs (AMD EPYC, Intel Xeon).", "r²SCAN+rVV10 relaxation in VASP, 6 runs (96 to 103 atoms): 229 to 1,781 s each on 16 vCPUs (AMD EPYC, Intel Xeon).", "r²SCAN response to a field in VASP, 4 runs (96 to 103 atoms): 1,005 to 2,879 s each on 16 vCPUs (AMD EPYC, Intel Xeon).", "r²SCAN+rVV10 force constants in VASP, 4 runs (96 to 103 atoms): 428 to 870 s each on 16 vCPUs (AMD EPYC, Intel Xeon).", "r²SCAN+rVV10 elastic constants in VASP, 6 runs (96 to 103 atoms): 802 to 1,560 s each on 16 vCPUs (AMD EPYC, Intel Xeon).", "HSE06 levels in VASP, 4 runs (96 to 103 atoms): 93 to 323 s each on 16 vCPUs (AMD EPYC).", "r²SCAN optical spectrum in VASP, 4 runs (96 to 103 atoms): 349 to 795 s each on 16 vCPUs (AMD EPYC, Intel Xeon).", "r²SCAN response to a field in VASP (again, by damped steps, as the Born charges had missed their sum rule) (103 atoms): 2,183 s on 16 vCPUs (AMD EPYC)."]}